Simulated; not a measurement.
{"formula": "CuNi2SeS2", "space_group": "Cmc2_1", "property": "relaxed structure and formation energy", "method": {"name": "r²SCAN", "program": "dft", "known_error": "On magnetic metals in our tests, it missed measured formation enthalpies by 0.08 eV per atom and volumes by 2% on average. Its competing phases and elements may have used any of our builds. Put on one zero, their energies agreed within 0.13 meV per atom in nine of ten, but about one magnetic run in fifty ended in another state."}, "notes": ["A learned potential took the relaxation's first steps, and DFT finished it. No distortion of lower symmetry was looked for, except any that an order of spins or orbitals brings, so the crystal may be unstable against one.", "The hull is built from a list of measured and predicted phases of these elements, in the same method. Most of those were relaxed by a learned potential and then loosely by DFT, which in a few left the potential's cell as it was.", "In our tests the cohesive energies of 22 transition metals missed by 0.4 eV per atom on average, and a compound carries its elements' errors in proportion.", "The states at the Fermi level are averaged over about 0.1 eV.", "Our list of phases has no other structure of this formula, so none was compared.", "Without a U, r²SCAN can turn an insulating sulfide or selenide with moments into a metal, as r²SCAN did GaV₄S₈ in our tests, though most such metals had no gap in HSE06 either.", "r²SCAN can give a metal moments that are too large, or that the real one lacks, and can choose the wrong order."], "values": {"formation_energy_eV_per_atom": -0.317, "energy_above_hull_meV_per_atom": 80, "cohesive_energy_eV_per_atom": 3.92, "band_gap_eV": 0.0, "states_at_fermi_level_per_eV_per_atom": 0.61, "unenhanced_sommerfeld_coefficient_mJ_per_K2_per_mol_of_atoms": 1.44, "density_g_per_cm3": 5.1, "volume_Å3_per_atom": 17.6, "magnetic_order": "antiferromagnetic", "kind_of_order_is_decided_in_this_method": true, "net_moment_μB_per_formula_unit": 0.0, "dimensions_of_bonding": 3, "is_polar": true, "nearest_neighbours_Å": {"Ni–S": 2.19, "Cu–S": 2.25, "Ni–Se": 2.33}, "neighbours": {"Cu": "2 S at 2.25 Å and 2 Se at 2.37 and 2.40 Å [CuS₂Se₂ tetrahedron, angles 104 to 114°]", "Ni": "3 S (1 at 2.19, 1 at 2.20 and 1 at 2.23 Å) and 1 Se at 2.33 Å [NiS₃Se tetrahedron, angles 103 to 122°]", "Se": "2 Ni at 2.33 Å and 2 Cu at 2.37 and 2.40 Å", "S": "3 Ni (1 at 2.19, 1 at 2.20 and 1 at 2.23 Å) and 1 Cu at 2.25 Å"}, "shortest_distances_of_other_pairs_Å": {"Cu–Ni": 3.41, "Ni–Ni": 3.49, "Cu–Cu": 3.87}, "lowest_mixture_of_other_formulas": [{"formula": "NiS", "space_group": "P6_3/mmc", "share_of_atoms": 0.5, "formation_energy_eV_per_atom": -0.486}, {"formula": "CuNi2Se4", "space_group": "Fd-3m", "share_of_atoms": 0.292, "formation_energy_eV_per_atom": -0.337, "structure_is_from": "Alexandria"}, {"formula": "Cu3S2", "space_group": "P-42_1m", "share_of_atoms": 0.208, "formation_energy_eV_per_atom": -0.267, "structure_is_by_analogy": true}], "energy_above_that_mixture_meV_per_atom": 80}, "structure": {"cell": {"a": 10.837, "b": 6.172, "c": 6.313}, "sites": [["Cu", "4a", 0, 0.1812, 0], ["Ni", "8b", 0.1744, 0.3594, 0.4898], ["Se", "4a", 0, 0.1872, 0.6239], ["S", "8b", 0.1739, 0.3206, 0.1388]], "relaxed_in": "r²SCAN", "before_relaxation": {"source": "a calculated one from the Alexandria database", "space_group": "Cmc2_1", "cell": {"a": 10.776, "b": 6.223, "c": 6.264}, "sites": [["Cu", "4a", 0, 0.1916, 0], ["Ni", "8b", 0.178, 0.3428, 0.4881], ["Se", "4a", 0, 0.1785, 0.616], ["S", "8b", 0.1742, 0.3417, 0.1383]]}}, "notes_on_the_results": {"notes": ["Through its 2 Se and 2 S, Cu shares corners with 2 Cu (Cu–Se–Cu 108°) and 10 Ni. Through its 1 Se and 3 S, Ni shares corners with 5 Cu and 7 Ni (Ni–S/Se–Ni 106 to 119°).", "The formation energy is relative to fcc Cu, ferromagnetic fcc Ni, trigonal Se and orthorhombic S₈."]}, "run_times": {"relaxation_and_ground_state": ["The learned potential PET-OMat, first guess at the structure, which DFT may not use (12 atoms): 8 s on 4 vCPUs (AMD EPYC).", "r²SCAN single point, 3 runs (12 atoms): from 23 s to 45 s (both of those: 48 k-points, spin-polarised) on 4 vCPUs (Intel Xeon), summing to 93 s.", "r²SCAN single point, 26 runs (spin-polarised): from 11 s (12 atoms, 240 k-points, light settings) to 3.5 min (24 atoms, 216 k-points) on 16 vCPUs, summing to 18 min.", "r²SCAN relaxation, 5 runs (spin-polarised): from 28 s (12 atoms, 180 k-points, 6 steps) to 3.1 min (24 atoms, 108 k-points, 9 steps) on 16 vCPUs (AMD EPYC), summing to 6.3 min.", "r²SCAN single point with band energies (12 atoms, 432 k-points, bands at 283 k-points, spin-polarised): 1.8 min on 16 vCPUs (AMD EPYC).", "Together these used 7.0 vCPU-hours."]}}